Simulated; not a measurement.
{"formula": "FeNi2Rh9", "space_group": "P4/mmm", "property": "electric field gradients and quadrupole couplings", "method": {"name": "r²SCAN", "program": "our DFT code", "known_error": "In our tests on 74 crystals, none a known magnet or with a U, 83 quadrupole couplings lay typically 10% from the measured ones, but small ones can be far off, and in four salts with nearly degenerate d orbitals Fe's Mössbauer splittings were mostly 1.6 to 3 times too large."}, "notes": ["The gradients are for atoms at rest. Vzz is the tensor's principal value of largest size. A coupling is the size of eQVzz/h, for the isotope's tabulated quadrupole moment Q (Stone, IAEA, INDC(NDS)-0833, 2021). A site's number counts its element's sites in the structure's order.", "The gradient at Ni is less sure than the known error says. In our repeats of gradients over 0.3 × 10²¹ V/m² that passed our other checks, our DFT code's and VASP's sizes differed by over a quarter at 17 of 48 sites of Ni and 12 of 44 of Ir, against 4% of all others.", "The gradients are those of the magnetic state, whose order, uneven filling of the orbitals or slight distortion can give a site a gradient or an asymmetry that the structure's symmetry forbids. Where it makes a site's atoms differ, the largest is given. An NQR line leaves out the hyperfine field of that order, which would split it.", "The remaining notes are on the crystal's structure and ground state.", "r²SCAN puts the magnetic metals Cr, Fe and Co too low in energy beside many of their compounds, so one that has been made can seem unstable, most of all where that element is among its competing phases.", "r²SCAN can give a metal moments that are too large, or that the real one lacks, and can choose the wrong order."], "caution": "Some of these results are doubtful; see the notes after them.", "structure": {"cell": {"a": 3.758, "c": 11.264}, "sites": [["Fe", "1a", 0, 0, 0], ["Ni", "2g", 0, 0, 0.3361], ["Rh", "1c", 0.5, 0.5, 0], ["Rh", "2e", 0, 0.5, 0.5], ["Rh", "2h", 0.5, 0.5, 0.3336], ["Rh", "4i", 0, 0.5, 0.1685]], "relaxed_in": "r²SCAN", "starting_structure": "a calculated one from the Alexandria database"}, "values": {"sites": {"Fe": {"Vzz_1e21_V_per_m2": -0.78, "asymmetry": 0.0}, "Ni": {"Vzz_1e21_V_per_m2": -0.06, "asymmetry": 0.0, "Vzz_axis": "along c", "isotope": "61Ni", "quadrupole_coupling_size_MHz": 0.224, "highest_NQR_line_MHz": 0.112}, "Rh1": {"Vzz_1e21_V_per_m2": null}, "Rh2": {"Vzz_1e21_V_per_m2": 0.92, "asymmetry": 0.25}, "Rh3": {"Vzz_1e21_V_per_m2": 1.08, "asymmetry": 0.0}, "Rh4": {"Vzz_1e21_V_per_m2": 1.05, "asymmetry": 0.12}}}, "ground_state": {"method": "r²SCAN", "program": "our DFT code", "energy_above_hull_meV_per_atom": 29, "magnetic_order": "ferromagnetic"}, "notes_on_the_results": {"notes": ["In 10²¹ V/m², Vzz comes out as −0.16 (asymmetry 0.00) at Rh1. That isn't given as a value, since it changes much with the k-points.", "At Ni, a coarser mesh of k-points changes the gradient by 20%.", "By Löwdin's projections, Ni's d orbitals hold 8.69 electrons, and dxy + dx²−y² − (dxz + dyz)/2 − dz² is −0.01, with z along the axis of Vzz. These counts move charge from anions to cations, so they compare only between sites with like neighbours, and to about 0.03 electron. A positive imbalance makes Vzz more positive, but uneven p orbitals, which aren't counted, often outweigh it.", "At Fe, Rh2, Rh3 and Rh4, a coarser mesh of k-points may change the gradient by up to a quarter, or by 0.04 × 10²¹ V/m² where it is small."]}, "run_times": {"this_property": ["Our DFT code, r²SCAN single point with electric field gradients, 2 runs (12 atoms, spin-polarised): 68 s (588 k-points) and 88 s (1,152 k-points) on 16 vCPUs (Intel Xeon).", "Our DFT code, r²SCAN single point (12 atoms, 588 k-points, spin-polarised): 76 s on 16 vCPUs (Intel Xeon).", "Together these used 62 vCPU-minutes."]}}